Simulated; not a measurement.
{"formula": "ThC2", "space_group": "C2/c", "property": "relaxed structure and ground state", "method": {"name": "HSEsol", "program": "dft", "in_general": "The crystal is relaxed with density functional theory in a plane-wave PAW code, using HSEsol, a hybrid of PBEsol with a quarter of exact exchange at short range, with spin. DFT starts from a learned potential's guess (PET-MAD or PET-OMat) where that lies near the starting structure, and from the starting structure too where the guess goes far. A few collinear magnetic orders are tried wherever a moment survives, and the relaxation keeps the starting symmetry unless such an order lowers it. All this is at 0 K, for perfectly ordered crystals, without zero-point energy, spin–orbit coupling, a Hubbard U or long-range dispersion forces. Here r²SCAN relaxes each crystal first and searches its magnetic orders. HSEsol then relaxes it again on a coarser k-mesh, and its energy is corrected to the usual mesh by the change that r²SCAN shows between the two. In HSE06, where we tested it, that leaves an error of about 2 meV per atom in an insulator, and up to 20 in a metal. Where both functionals give a crystal no moments and a gap of over 0.15 eV, and r²SCAN shows that the coarser mesh displaces its structure, that is corrected in the same way.", "caveats": ["HSEsol keeps HSE06's screening length, which HSE06's authors chose partly by its agreement with 13 solids' measured band gaps."]}, "notes": ["Thorium has no stable isotope, so this crystal is radioactive.", "HSEsol began from r²SCAN's result, and ran on a coarser k-mesh. Its energy is corrected to the usual mesh by the change that r²SCAN shows between the two, which in a metal leaves it uncertain by 5 to 20 meV per atom."], "structure": {"cell": {"a": 6.715, "b": 4.16, "c": 6.677, "beta": 102.88}, "sites": [["Th", "4e", 0, 0.206, 0.25], ["C", "8f", 0.1983, 0.3679, 0.9474]], "relaxed_in": "HSEsol", "starting_structure": "a calculated one from the Materials Project", "before_relaxation": {"space_group": "C2/c", "cell": {"a": 6.728, "b": 4.269, "c": 6.728, "beta": 103.74}, "sites": [["Th", "4e", 0, 0.2111, 0.25], ["C", "8f", 0.1994, 0.3677, 0.9469]]}}, "values": {"volume_Å3_per_atom": 15.15, "density_g_per_cm3": 9.35, "formation_energy_eV_per_atom": -0.302, "band_gap_eV": 0.0, "magnetic_order": "none"}, "notes_on_the_results": {"notes": ["Relaxed ThC₂: space group C2/c, 6 atoms in the primitive cell, 15.15 Å³ per atom, 9.35 g/cm³", "Neighbours: Th has 10 C at 2.42 to 2.90 Å and 6 Th (2 at 3.75 and 4 at 3.95 Å). C has 1 C at 1.31 Å and 5 Th at 2.42 to 2.90 Å.", "Formation energy: −0.302 eV per atom, from fcc Th (space group Fm-3m) and graphite (space group P6_3/mmc).", "Magnetism: no moments. No lower state with moments came from a search in r²SCAN.", "r²SCAN had relaxed the crystal to 15.67 Å³ per atom.", "Band gap (HSEsol): none, so it is a metal."]}, "run_times": {"this_calculation": ["r²SCAN single point, 7 runs (6 atoms): from 4 s (147 k-points) to 11 s (1,014 k-points) on 4 vCPUs (AMD EPYC), summing to 59 s.", "r²SCAN relaxation, 2 runs (6 atoms, 6 steps): 6 s (486 k-points) and 11 s (1,014 k-points) on 16 vCPUs (AMD EPYC).", "HSEsol relaxation (6 atoms, 147 k-points, 7 steps): 4.5 min on 16 vCPUs (AMD EPYC).", "Together these used 81 vCPU-minutes."]}}